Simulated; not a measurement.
{"formula": "AuCrTe4", "space_group": "P2/m", "property": "phonon-limited electrical resistivity", "method": {"name": "Harmonic phonons and their coupling to each spin's electrons by linear response in PBEsol, without spin–orbit coupling, and then the Boltzmann equation with the spins held in the ground state's order, whose result our own script scales to the converged plasma energies", "program": "dft", "known_error": "It leaves out magnons and disorder of the spins, and in our tests it gave 0.24 to 0.79 times the measured resistivities of seven magnets that are ordered at 300 K, and Fe's current a polarisation of 21%, against 77% measured in a film (arXiv:2412.20531)."}, "notes": ["The mesh of phonons stands for a supercell 12 Å wide.", "The resistivity that is given without an axis is the inverse of the conductivity's mean over directions, any mean free path is a mean too, and each plasma energy a root mean square.", "Magnons and disorder of the spins are left out. They add to the resistivity and mix the two spins' currents, the more so the nearer the ordering temperature is, which isn't calculated here. Spin–orbit coupling, which mixes the spins, is left out too, and may matter with Au.", "A magnet's phonons are interpolated plainly, with no correction from the mesh for the Fermi surface, which can put λ a fifth or more off.", "These numbers are for spins that are held in order, which can itself make directions differ. If the real crystal orders only below 300 K, or not at all, then at 300 K its current isn't polarised, and any disordered moments may scatter more than the phonons do.", "It's in PBEsol since the DFT code's linear response in r²SCAN doesn't take magnets.", "The remaining notes are on the crystal's structure and ground state.", "r²SCAN+rVV10 can give a metal moments that are too large, or that the real one lacks, and can choose the wrong order."], "caution": "Some of these results are doubtful; see the notes after them.", "values": {"resistivity_300K_microohm_cm": 100, "principal_resistivity_300K_microohm_cm": [78, 100, 140], "current_weighted_mean_free_path_300K_nm": 8.7, "size_of_the_currents_spin_polarisation_percent": 0, "carriers_by_spin": {"each": {"plasma_energy_eV": 1.2, "states_at_fermi_level_per_eV_per_atom": 0.14, "electron_phonon_coupling_lambda": 0.26, "transport_electron_phonon_coupling": 0.28}}}, "structure": {"cell": {"a": 5.534, "b": 4.027, "c": 7.456, "beta": 91.05}, "sites": [["Au", "1a", 0, 0, 0], ["Cr", "1f", 0, 0.5, 0.5], ["Te", "2m", 0.2974, 0, 0.3801], ["Te", "2n", 0.2231, 0.5, 0.8299]], "relaxed_in": "r²SCAN+rVV10", "starting_structure": "a calculated one from the Materials Project"}, "measured": ["The measured Néel temperature is 255 K, by magnetisation and resistivity, on a single crystal (Jo et al., arXiv:1608.02213, 2016)."], "ground_state": {"method": "r²SCAN+rVV10", "program": "dft", "energy_above_hull_meV_per_atom": 0, "magnetic_order": "antiferromagnetic"}, "notes_on_the_results": {"notes": ["The ground state is a semimetal, whose bands overlap by under 0.5 eV, so the values depend strongly on where the functional puts the bands' edges. Two such crystals that we compared with measurements got only about a third of their measured resistivities.", "The values aren't for the structure given, but for the one to which it relaxes again in PBEsol without dispersion forces, where its volume is 5.4% smaller and its cell's proportions change by 3%. The moments within its atoms' spheres are 15% below the ground state's.", "The two spins conduct alike along every direction, so the current isn't polarised.", "Any mean free path isn't scaled to the converged plasma energies, and its convergence wasn't checked. With an eighth of the points on the mesh for the Fermi surface, the resistivity differs by up to 6%. For any spin that carries much of the current, the full mesh's density of states is within 3% of the converged one. The phonons' own mesh wasn't refined. The phonons were calculated directly at none of the wavevectors that would double the magnetic cell, so an instability there could be missed.", "The remaining notes are on the crystal's structure and ground state.", "The ground state's bands, in r²SCAN+rVV10, touch or overlap only slightly, and that functional can close a real gap.", "Spin–orbit coupling takes the ground state's density of states at the Fermi level from 0.07 to 0.09 per eV per atom."]}, "run_times": {"this_property": ["PBEsol single point (12 atoms, 24 k-points, spin-polarised): 14 s on 4 vCPUs (AMD EPYC).", "PBEsol single point (12 atoms, 300 k-points, spin-polarised): 24 s on 16 vCPUs (AMD EPYC).", "PBEsol relaxation (12 atoms, 120 k-points, spin-polarised, 9 steps): 33 s on 16 vCPUs (AMD EPYC).", "PBEsol DFPT electron–phonon coupling with its ground state and Boltzmann resistivity (12 atoms, 243 k-points, 9-point q-mesh, 4,608-point fine k- and q-mesh, spin-polarised): 2.9 h on 60 vCPUs (Intel Xeon).", "Together these used 173 vCPU-hours."]}}